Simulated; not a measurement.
{"material": "amorphous SiO₂/largely crystalline HfO₂ with an oxide layer of 50% Ba and 50% In, at 3.6×10¹⁴ cations/cm²", "family": "thinner and thicker dipole layers between amorphous silica and largely crystalline hafnia", "design": {"dopant": "Ba", "codopant": "In", "share": 50, "cations": 4}, "added_cations_1e14_per_cm2": {"Ba": 1.81, "In": 1.81}, "method": "Learned potentials made this structure. NEP89 quenched the two films, and PET-MAD relaxed them, and then, with every mass set to 25 u, melted the middle of the stack at 5000 K, held it at 3200 K for 4.5 ps, cooled it to 1400 K in 9 ps and then to 100 K, and relaxed it. r²SCAN at 500 eV (PAW, Γ point, dipole correction) then relaxed it for up to 12 steps, towards 0.12 eV/Å. Atoms tagged 0 stayed where the potentials put them, and those tagged 2 moved as one body. The undoped stacks' and crystalline oxides' values were calculated beforehand in the DFT code, with the same PAW files. A threshold shift is the vacuum step of a blank, which is the same stack with a layer of HfO₂, less this stack's. The blank's layer has as many cations as this one. What HSE06 adds to the blank is taken from a blank with eight. No cell was tested for whether bonds still join the silica to the hafnia.", "check_against_measurements": "At this dose the method failed its check. With La, Al and Y, mean shifts from the blank were 0.165 V off, where predicting no shift gives 0.166, though the three came out in the measured order. From the stack with no layer, which wasn't the check's zero, they were 0.05 V off. The measured values were interpolated or scaled from other doses, and the other elements and quantities are unchecked at this one. No measured shift was compared for Ba. No measured shift was compared for In.", "limits": "There is no silicon channel, gate metal or fixed charge, and the layer was put at the interface by hand. The potentials have no explicit long-range electrostatics. PET-MAD's energies favour large dipoles more than r²SCAN's do, so it probably exaggerates differences between layers. The slab's free faces can set its gap. The melt's height is fixed by an assumed volume for each oxide, which the added thickness mostly repeats.", "note": "This is one small glass. Its step scatters from glass to glass by 0.6 to 1.2 V, depending on the layer, so only the mean of many is a prediction. A state's shares are as the DFT code divides it among the atoms, and another division would give other shares.", "zero_of_the_shifts": "The blank only adds HfO₂ to HfO₂, which should shift nothing, yet its vacuum step lies 0.21 ± 0.05 V from that of the stack with no layer, for an unknown cause. So the zero of these shifts is unsure by about that much, and those from the blank were mostly more negative than the measured ones.", "threshold_shift_of_all_cells_V": {"mean": -0.468, "standard_error": 0.082, "cells": 128, "mean_from_the_stack_with_no_layer": -0.255}, "r2SCAN": {"vacuum_step_hafnia_less_silica_eV": -0.769, "slab_gap_eV": 3.367, "highest_filled_state_shares": {"Si": 0.0, "O": 0.95, "Hf": 0.05, "In": 0.0, "Ba": 0.0}, "lowest_empty_state_shares": {"Si": 0.04, "O": 0.52, "Hf": 0.04, "In": 0.39, "Ba": 0.01}, "threshold_shift_V": -0.832, "largest_force_left_eV_per_angstrom": 1.968, "dopants": {"Ba": {"effective_coordination_number": 6.46, "oxygen_bond_angstrom": 2.754, "share_of_its_oxygens_on_Si": 0.29, "share_of_its_oxygens_on_Hf": 0.86}, "In": {"effective_coordination_number": 4.62, "oxygen_bond_angstrom": 2.154, "share_of_its_oxygens_on_Si": 0.44, "share_of_its_oxygens_on_Hf": 0.56}}, "Si_O_Si_bridges": 45, "oxygens_on_one_Si": 6, "O_O_bonds": 0}, "structure_from_the_learned_potentials": {"cell_angstrom": [10.5, 10.5, 28.0], "elements": "Si Si O O Si O O Si O Si Si Si O O O O Si Si O O O O Si O O O O O Si O Si O O O O O Si O Si O Si O O O O O O O O O Si O Si Si Si Si O Si O O O O O Si Si O O O O O O Si O O O O O O Hf O O O O O Hf O O Hf O Hf O O Hf O O O Hf Hf O Hf Hf O O Hf O O O O Hf Hf O Hf Hf Hf O O O O Hf O O O O O O O Hf O Hf Hf O O Hf O O O O Hf Hf Hf O Hf O O In O In O Ba O O O Ba", "tags": "100111101110010111010010101001011010100111000111111010001110000100111010112212212112222221111121121222211212222121211112221111112122212121211122111111111", "positions_angstrom": [[7.314, 5.917, 12.668], [10.06, 7.42, 6.351], [2.42, 7.739, 7.489], [3.551, 7.798, 9.645], [8.107, 3.156, 12.322], [0.734, 3.22, 9.717], [9.208, 4.866, 9.759], [6.4, 3.985, 6.897], [6.793, 0.619, 10.929], [2.748, 1.362, 11.812], [6.063, 1.432, 14.094], [7.18, 6.887, 6.044], [9.618, 8.591, 7.402], [0.194, 2.648, 17.069], [2.889, 2.609, 8.413], [0.576, 9.371, 9.745], [0.53, 3.319, 11.343], [8.149, 3.654, 9.442], [6.654, 5.325, 5.954], [0.325, 4.868, 11.762], [2.307, 5.9, 5.693], [6.117, 7.909, 5.314], [4.548, 5.188, 11.587], [0.992, 3.598, 6.887], [4.133, 4.454, 10.123], [8.722, 7.001, 5.485], [0.21, 7.116, 10.613], [6.251, 1.048, 8.461], [8.091, 9.01, 7.767], [3.994, 4.612, 13.009], [3.432, 8.661, 8.339], [1.976, 0.712, 10.593], [2.701, 0.524, 13.195], [0.709, 1.144, 8.335], [6.143, 5.425, 11.622], [4.889, 4.062, 7.467], [9.781, 5.846, 10.959], [2.571, 5.163, 8.168], [4.986, 8.916, 5.939], [2.24, 8.557, 11.742], [1.492, 0.069, 9.214], [0.029, 9.23, 12.494], [0.806, 8.001, 5.447], [0.138, 6.085, 7.112], [6.625, 2.439, 6.316], [4.816, 2.326, 14.503], [7.402, 3.384, 10.869], [8.535, 6.5, 11.73], [9.659, 2.6, 11.995], [8.509, 2.027, 9.182], [3.711, 8.114, 11.183], [2.778, 10.134, 8.332], [0.637, 8.575, 11.162], [1.266, 2.675, 8.222], [3.678, 4.028, 8.533], [6.469, 0.862, 6.836], [4.024, 6.727, 11.842], [5.384, 0.265, 11.636], [8.04, 4.508, 13.191], [7.447, 4.266, 8.096], [7.717, 10.283, 6.78], [4.834, 8.659, 7.545], [3.55, 8.438, 5.252], [7.482, 0.759, 9.474], [1.484, 5.181, 6.942], [7.299, 7.582, 7.53], [1.873, 2.73, 12.104], [8.062, 9.747, 9.218], [7.336, 2.063, 13.231], [5.354, 0.035, 5.911], [4.316, 1.482, 11.38], [2.321, 7.546, 5.874], [4.91, 7.736, 18.186], [7.938, 2.744, 17.048], [3.682, 4.361, 22.697], [6.128, 7.855, 22.744], [1.323, 0.805, 15.339], [6.447, 6.103, 20.932], [7.564, 0.855, 21.212], [0.098, 5.961, 16.836], [3.726, 6.1, 20.736], [2.82, 0.906, 19.045], [2.501, 7.728, 19.123], [8.981, 9.603, 20.735], [7.565, 4.354, 21.218], [8.935, 7.856, 22.693], [3.681, 0.856, 22.687], [2.316, 7.852, 21.214], [6.123, 0.851, 22.737], [1.27, 4.363, 17.245], [5.224, 10.308, 17.685], [7.811, 0.9, 19.095], [9.069, 9.508, 18.648], [5.082, 4.567, 18.761], [8.929, 0.857, 22.689], [7.762, 5.923, 17.064], [1.268, 7.688, 16.809], [10.229, 6.103, 22.321], [10.348, 8.02, 18.233], [2.316, 4.354, 21.218], [4.981, 9.601, 22.316], [6.446, 2.605, 20.93], [1.201, 9.604, 20.934], [3.595, 5.554, 14.798], [2.898, 7.464, 14.702], [6.126, 4.35, 22.748], [10.314, 4.429, 18.794], [8.975, 2.608, 20.736], [4.978, 6.102, 22.324], [2.313, 0.855, 21.217], [3.726, 2.611, 20.738], [9.129, 6.15, 18.471], [7.567, 7.853, 21.218], [3.918, 2.768, 18.652], [1.197, 6.103, 20.927], [2.295, 9.523, 17.226], [2.667, 6.064, 16.957], [8.184, 9.845, 16.929], [9.253, 2.683, 18.58], [8.933, 4.361, 22.694], [3.729, 9.601, 20.732], [1.196, 2.604, 20.927], [10.362, 0.663, 18.572], [7.934, 7.84, 19.126], [2.51, 4.314, 18.988], [7.796, 4.322, 19.089], [1.436, 0.949, 17.349], [0.412, 8.644, 15.336], [10.228, 9.602, 22.323], [6.553, 4.327, 17.34], [0.878, 7.851, 22.744], [0.872, 0.855, 22.746], [4.978, 2.604, 22.323], [5.153, 5.274, 16.041], [0.876, 4.351, 22.744], [5.476, 2.47, 17.49], [3.685, 7.854, 22.686], [3.766, 9.391, 18.61], [10.227, 2.604, 22.321], [3.844, 6.174, 18.612], [6.825, 6.9, 13.785], [6.796, 0.914, 17.295], [6.452, 9.602, 20.924], [8.975, 6.105, 20.736], [1.83, 9.164, 13.907], [2.745, 2.543, 17.039], [2.77, 2.224, 14.741], [5.654, 0.125, 13.209], [9.309, 0.082, 14.432], [2.151, 4.204, 15.17], [4.761, 9.328, 11.246], [6.843, 0.732, 15.304], [6.439, 7.904, 16.0]]}, "structure_after_r2SCAN": {"cell_angstrom": [10.5, 10.5, 28.0], "elements": "Si Si O O Si O O Si O Si Si Si O O O O Si Si O O O O Si O O O O O Si O Si O O O O O Si O Si O Si O O O O O O O O O Si O Si Si Si Si O Si O O O O O Si Si O O O O O O Si O O O O O O Hf O O O O O Hf O O Hf O Hf O O Hf O O O Hf Hf O Hf Hf O O Hf O O O O Hf Hf O Hf Hf Hf O O O O Hf O O O O O O O Hf O Hf Hf O O Hf O O O O Hf Hf Hf O Hf O O In O In O Ba O O O Ba", "tags": "100111101110010111010010101001011010100111000111111010001110000100111010112212212112222221111121121222211212222121211112221111112122212121211122111111111", "positions_angstrom": [[7.129, 5.554, 12.804], [10.06, 7.42, 6.351], [2.42, 7.739, 7.489], [3.521, 7.815, 9.661], [8.24, 2.888, 12.282], [0.63, 3.383, 9.576], [8.945, 4.969, 10.016], [6.4, 3.985, 6.897], [6.793, 0.497, 10.913], [2.852, 1.586, 11.681], [6.633, 1.051, 14.142], [7.18, 6.887, 6.044], [9.618, 8.591, 7.402], [1.028, 1.929, 16.895], [2.889, 2.609, 8.413], [0.659, 9.403, 9.877], [0.605, 3.475, 11.213], [8.07, 3.652, 9.509], [6.654, 5.325, 5.954], [0.34, 4.982, 11.738], [2.307, 5.9, 5.693], [6.117, 7.909, 5.314], [4.642, 5.083, 11.518], [0.992, 3.598, 6.887], [4.178, 4.399, 10.072], [8.722, 7.001, 5.485], [-0.152, 7.321, 10.86], [6.251, 1.048, 8.461], [8.091, 9.01, 7.767], [4.343, 4.322, 12.906], [3.432, 8.661, 8.339], [2.053, 0.807, 10.558], [2.794, 0.809, 13.079], [0.709, 1.144, 8.335], [6.238, 5.421, 11.422], [4.889, 4.062, 7.467], [9.608, 5.924, 11.206], [2.571, 5.163, 8.168], [4.986, 8.916, 5.939], [2.251, 8.397, 11.864], [1.521, 0.096, 9.242], [0.193, 9.417, 12.69], [0.806, 8.001, 5.447], [0.138, 6.085, 7.112], [6.625, 2.439, 6.316], [5.688, 2.222, 14.75], [7.362, 3.167, 10.929], [8.456, 6.367, 12.29], [9.827, 2.65, 11.872], [8.495, 2.042, 9.17], [3.718, 8.012, 11.21], [2.778, 10.134, 8.332], [0.607, 8.677, 11.337], [1.266, 2.675, 8.222], [3.678, 4.028, 8.533], [6.469, 0.862, 6.836], [4.037, 6.589, 11.801], [5.376, 0.236, 11.636], [7.855, 4.141, 13.25], [7.447, 4.266, 8.096], [7.717, 10.283, 6.78], [4.834, 8.659, 7.545], [3.55, 8.438, 5.252], [7.484, 0.753, 9.476], [1.484, 5.181, 6.942], [7.299, 7.582, 7.53], [2.045, 2.999, 11.776], [8.088, 9.75, 9.205], [7.891, 1.579, 13.193], [5.354, 0.035, 5.911], [4.432, 1.52, 11.254], [2.321, 7.546, 5.874], [5.83, 7.074, 18.226], [8.781, 2.013, 16.901], [4.552, 3.652, 22.616], [6.997, 7.146, 22.664], [2.379, 0.049, 15.333], [7.317, 5.394, 20.852], [8.434, 0.146, 21.132], [0.892, 5.297, 16.732], [4.596, 5.391, 20.656], [3.678, 0.211, 18.975], [3.424, 6.996, 19.072], [9.851, 8.894, 20.655], [8.434, 3.645, 21.138], [9.805, 7.147, 22.612], [4.551, 0.147, 22.607], [3.185, 7.143, 21.133], [6.992, 0.142, 22.657], [2.112, 3.724, 17.137], [6.025, 9.569, 17.556], [8.615, 0.211, 19.008], [9.902, 8.831, 18.569], [5.963, 3.819, 18.881], [9.798, 0.148, 22.608], [8.627, 5.182, 16.995], [2.006, 7.056, 16.602], [11.099, 5.394, 22.241], [11.164, 7.33, 18.185], [3.186, 3.646, 21.138], [5.85, 8.892, 22.235], [7.316, 1.896, 20.849], [2.071, 8.895, 20.854], [4.42, 5.21, 14.848], [3.356, 6.964, 14.802], [6.996, 3.641, 22.667], [11.15, 3.71, 18.668], [9.844, 1.9, 20.655], [5.848, 5.393, 22.243], [3.182, 0.146, 21.136], [4.595, 1.902, 20.657], [10.008, 5.474, 18.386], [8.437, 7.144, 21.137], [4.752, 2.112, 18.617], [2.066, 5.394, 20.846], [3.051, 8.802, 17.244], [3.428, 5.474, 16.891], [9.024, 9.277, 16.834], [10.091, 1.971, 18.469], [9.803, 3.652, 22.613], [4.598, 8.892, 20.651], [2.065, 1.895, 20.846], [11.191, 0.004, 18.507], [8.761, 7.161, 19.003], [3.364, 3.654, 18.881], [8.65, 3.572, 19.006], [2.328, 0.242, 17.356], [0.907, 8.149, 15.378], [11.098, 8.894, 22.242], [7.361, 3.627, 17.382], [1.747, 7.142, 22.663], [1.741, 0.146, 22.665], [5.847, 1.895, 22.242], [5.804, 4.793, 16.451], [1.746, 3.642, 22.664], [6.32, 1.784, 17.494], [4.554, 7.145, 22.606], [4.587, 8.645, 18.573], [11.096, 1.895, 22.24], [4.763, 5.448, 18.447], [6.321, 6.147, 14.004], [7.56, 0.205, 17.22], [7.321, 8.893, 20.844], [9.844, 5.396, 20.655], [2.186, 8.909, 14.002], [3.577, 1.876, 16.988], [3.638, 1.774, 14.753], [5.666, 0.096, 13.211], [10.049, 0.346, 14.753], [2.997, 3.696, 15.164], [4.698, 9.284, 11.348], [7.413, 0.098, 15.173], [7.338, 7.24, 16.171]]}, "run_times": ["melt and quench of 2 cells with the learned potential PET-MAD, 64 runs (153 atoms): 2,117 to 4,718 s each on 4 vCPUs (AMD EPYC, Intel Xeon).", "r²SCAN relaxation, 128 runs (153 atoms): 93 to 873 s each on 16 vCPUs (AMD EPYC, Intel Xeon).", "HSE06 single point, 4 runs (153 atoms): 339 to 853 s each on 16 vCPUs (AMD EPYC, Intel Xeon)."]}